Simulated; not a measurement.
{"formula": "K2EuWO4(PO4)", "space_group": "Ibca", "property": "band gap", "method": {"name": "HSE06, without phonons or spin–orbit coupling", "program": "dft", "known_error": "We have no test on trivalent europium, whose empty 4f level may set the gap, and in our tests on three chalcogenides of divalent europium, whose gaps start from 4f levels, HSE06 was 1 to 1.5 eV narrower than the measured gap."}, "notes": ["Spin–orbit coupling, which is left out, splits a partly filled f shell, and may change this gap markedly.", "Coordinates of k are in the reciprocal axes of the conventional cell.", "The remaining notes are on the crystal's structure and ground state.", "r²SCAN puts Eu's filled 4f levels too high, which narrows the gap of a compound of divalent Eu or closes it, and its volume can be 5% too small. It also binds trivalent Eu too weakly, by about 0.6 eV for each Eu atom beyond its usual error, in our test against measurement.", "r²SCAN can choose the wrong magnetic order, or give one to a crystal that really has none."], "caution": "The crystal's structure or ground state is in some doubt; see the notes after the results.", "values": {"band_gap_eV": 3.54, "gap_type": "direct", "valence_top_at": "zone-boundary point k = (0, 0, 1)", "conduction_bottom_at": "zone-boundary point k = (0, 0, 1)", "least_direct_gap_eV": 3.54, "band_gap_with_spin_orbit_eV": null}, "structure": {"cell": {"a": 7.006, "b": 12.322, "c": 19.738}, "sites": [["K", "16f", 0.0341, 0.0775, 0.1562], ["Eu", "8d", 0.25, 0.3279, 0], ["W", "8e", 0, 0.25, 0.3322], ["P", "8d", 0.25, 0.0731, 0], ["O", "16f", 0.065, 0.1371, 0.7819], ["O", "16f", 0.0807, 0.1517, 0.0117], ["O", "16f", 0.2025, 0.215, 0.3835], ["O", "16f", 0.2204, 0.0011, 0.5613]], "relaxed_in": "r²SCAN", "starting_structure": "a measured one from the Crystallography Open Database"}, "ground_state": {"method": "r²SCAN", "program": "dft", "energy_above_hull_meV_per_atom": 0, "band_gap_eV": 0.7, "band_gap_with_spin_orbit_eV": 0.68, "magnetic_order": "ferromagnetic", "kind_of_order_is_decided_in_this_method": false}, "notes_on_the_results": {"notes": ["Both edges belong to the majority spin.", "The conduction bands are as low at a point near k = (0.33, 0, 0), to within 0.01 eV.", "HSE06 with spin–orbit coupling isn't set up here for magnets. The change that the coupling makes in r²SCAN would leave a gap of 3.52 eV, but what it does to this partly filled shell there needn't hold in HSE06.", "The remaining notes are on the crystal's structure and ground state.", "Its Eu has a moment of about 6 μB, which marks it as trivalent, or nearly so. The real trivalent ion has no moment in its ground state, since its orbital moment, which is left out here, cancels its spin. r²SCAN also puts its one empty majority-spin 4f level at or just above the Fermi level, which closes any real gap or makes it far too narrow.", "The magnetic order is undecided, since the lowest states are too close to rank with confidence."]}, "run_times": {"this_property": ["HSE06 single point with band energies (52 atoms, 12 k-points, bands at 6 k-points, spin-polarised): 1.9 min on 32 vCPUs (AMD EPYC)."]}}